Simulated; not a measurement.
{"material": "amorphous SiO₂/largely crystalline HfO₂ with an oxide layer of Be", "family": "dipole layers between amorphous silica and largely crystalline hafnia", "design": {"dopant": "Be", "codopant": null, "share": 50}, "added_cations_1e14_per_cm2": {"Be": 7.26}, "method": "Learned potentials made this structure. NEP89 quenched the two films, and PET-MAD relaxed them, and then, with every mass set to 25 u, melted the middle of the stack at 5000 K, held it at 3200 K for 4.5 ps, cooled it to 1400 K in 9 ps and then to 100 K, and relaxed it. r²SCAN at 500 eV (PAW, Γ point, dipole correction) then relaxed it for up to 12 steps, towards 0.12 eV/Å. Atoms tagged 0 stayed where the potentials put them, and those tagged 2 moved as one body. The undoped stacks' and crystalline oxides' values were calculated beforehand in the DFT code, with the same PAW files. A threshold shift is the vacuum step of a blank, which is the same stack with a layer of HfO₂, less this stack's.", "check_against_measurements": "This method missed its check: for six elements, differences between mean shifts were 0.32 V off, where 0.25 was allowed and predicting no change gives 0.44. That supports a large change's direction, and not its size. The other quantities are unchecked. No measured shift was compared for Be.", "limits": "There is no silicon channel, gate metal or fixed charge, and the layer was put at the interface by hand. The potentials have no explicit long-range electrostatics. PET-MAD's energies favour large dipoles more than r²SCAN's do, so it probably exaggerates differences between layers. The slab's free faces can set its gap. The melt's height is fixed by an assumed volume for each oxide, which the added thickness mostly repeats.", "note": "This is one small glass. Its step scatters from glass to glass by 0.6 to 1.2 V, depending on the layer, so only the mean of many is a prediction. A state's shares are as the DFT code divides it among the atoms, and another division would give other shares.", "zero_of_the_shifts": "The blank only adds HfO₂ to HfO₂, which should shift nothing, yet its vacuum step lies 0.26 ± 0.05 V from that of the stack with no layer, for an unknown cause. So the zero of these shifts is unsure by about that much, and those from the blank were mostly more negative than the measured ones.", "threshold_shift_of_all_cells_V": {"mean": 0.151, "standard_error": 0.078, "cells": 127, "mean_from_the_stack_with_no_layer": 0.411}, "r2SCAN": {"vacuum_step_hafnia_less_silica_eV": -1.264, "slab_gap_eV": 4.21, "highest_filled_state_shares": {"O": 0.93, "Si": 0.01, "Hf": 0.04, "Be": 0.02}, "lowest_empty_state_shares": {"O": 0.39, "Si": 0.0, "Hf": 0.6, "Be": 0.0}, "threshold_shift_V": -0.261, "largest_force_left_eV_per_angstrom": 0.046, "dopants": {"Be": {"effective_coordination_number": 3.06, "oxygen_bond_angstrom": 1.581, "share_of_its_oxygens_on_Si": 0.39, "share_of_its_oxygens_on_Hf": 0.61}}, "Si_O_Si_bridges": 42, "oxygens_on_one_Si": 12, "O_O_bonds": 0}, "structure_from_the_learned_potentials": {"cell_angstrom": [10.5, 10.5, 28.0], "elements": "O Si Si O O O Si O O O O Si O Si Si O Si Si O O O Si Si O O O O O O O O O Si O O O Si Si O O O Si O O O O Si O Si O Si O O O O Si O O Si Si O O Si Si O O Si O Si O O O Hf O O Hf O O Hf O O O Hf Hf Hf O O Hf O O Hf O O Hf O O O Hf O O O O O O Hf Hf O O O O O O O O O O O Hf Hf O O O O O O Hf Hf O O Hf O O Hf Hf Hf O O O O Hf O Hf Hf Hf Be O Be Be O Be O Be O O O O Be Be Be O", "tags": "1101111001111010111110111011011110010100000000110000011001111100100100001221221122211221221112221111111221112112122212211121221222112222211112211111111111111111", "positions_angstrom": [[1.372, 2.44, 9.86], [1.542, 7.875, 9.59], [0.545, 3.571, 9.091], [0.49, 2.251, 12.394], [10.395, 4.558, 10.246], [8.358, 2.738, 12.023], [4.526, 2.145, 12.008], [4.433, 6.752, 5.504], [5.133, 9.379, 6.0], [8.46, 9.012, 10.505], [4.868, 5.506, 9.733], [9.997, 6.069, 10.675], [8.966, 0.568, 13.337], [8.955, 9.348, 7.141], [5.674, 9.033, 11.906], [5.259, 4.156, 5.56], [2.184, 5.969, 15.151], [7.484, 0.077, 13.858], [1.795, 9.493, 13.556], [4.927, 1.351, 10.621], [7.482, 5.085, 12.677], [8.358, 6.497, 8.394], [2.54, 9.534, 12.131], [5.707, 3.207, 12.293], [3.089, 2.91, 11.77], [4.256, 7.725, 7.941], [8.438, 6.451, 10.101], [10.105, 6.552, 12.159], [6.817, 6.023, 8.318], [4.307, 1.278, 13.359], [7.813, 6.539, 14.532], [4.746, 9.765, 16.254], [5.823, 0.348, 9.717], [9.848, 2.943, 8.117], [9.446, 10.3, 8.355], [6.642, 7.649, 12.05], [4.066, 5.213, 5.938], [1.785, 2.017, 11.382], [5.896, 3.523, 7.97], [5.955, 1.586, 6.045], [10.474, 4.151, 5.827], [6.244, 3.152, 6.424], [1.408, 8.662, 8.178], [2.59, 8.597, 5.937], [10.284, 9.016, 6.215], [8.441, 7.936, 7.714], [7.135, 3.778, 11.802], [9.732, 0.794, 10.791], [6.064, 0.06, 6.658], [7.864, 3.404, 6.238], [1.165, 8.214, 6.644], [2.559, 4.74, 5.49], [1.379, 4.453, 7.994], [7.376, 0.79, 9.74], [2.339, 0.508, 11.474], [1.242, 4.994, 6.442], [0.971, 6.608, 6.473], [2.587, 6.643, 9.593], [9.483, 1.6, 12.174], [8.756, 10.428, 9.839], [5.64, 9.333, 10.312], [7.029, 4.094, 10.211], [9.262, 3.897, 6.902], [3.867, 6.323, 8.731], [1.838, 8.651, 10.954], [5.434, 0.229, 8.158], [4.122, 8.143, 6.343], [0.147, 7.093, 9.62], [6.134, 4.733, 9.032], [9.126, 5.378, 7.544], [7.634, 10.082, 6.501], [3.843, 5.244, 7.537], [4.836, 1.028, 15.262], [5.564, 7.667, 20.693], [5.562, 10.39, 20.499], [1.017, 8.994, 15.333], [9.063, 7.667, 20.691], [7.315, 5.181, 22.454], [8.917, 10.235, 18.356], [4.136, 3.993, 18.071], [9.066, 10.39, 20.5], [0.313, 2.74, 22.504], [9.063, 3.888, 22.081], [8.903, 5.138, 18.385], [7.847, 7.882, 16.065], [3.812, 5.181, 22.454], [9.061, 2.416, 20.691], [2.291, 4.937, 18.39], [3.812, 7.989, 22.506], [7.313, 2.739, 22.51], [7.647, 2.554, 16.596], [1.88, 3.023, 17.969], [7.335, 6.325, 18.984], [9.065, 9.137, 22.083], [0.314, 7.989, 22.506], [0.314, 10.432, 22.457], [7.758, 3.806, 15.204], [0.406, 2.007, 17.043], [5.86, 6.852, 16.881], [7.317, 9.192, 17.695], [7.114, 4.034, 17.94], [9.674, 8.828, 15.805], [9.066, 1.016, 16.783], [0.312, 5.182, 22.454], [2.064, 3.887, 22.081], [5.644, 5.368, 18.315], [3.788, 6.444, 18.683], [9.205, 6.704, 17.161], [7.313, 10.43, 22.457], [3.812, 1.248, 18.714], [0.906, 2.652, 15.201], [9.065, 5.141, 20.497], [5.812, 1.622, 16.976], [2.064, 10.39, 20.5], [5.564, 5.141, 20.498], [5.564, 2.416, 20.694], [7.34, 0.98, 18.925], [5.564, 3.888, 22.081], [7.313, 6.552, 20.981], [2.154, 4.512, 14.362], [1.432, 0.18, 16.571], [0.368, 6.103, 18.871], [2.064, 2.415, 20.692], [0.333, 0.888, 18.846], [3.813, 2.74, 22.507], [3.813, 1.301, 20.982], [5.496, 0.072, 18.288], [7.314, 7.989, 22.508], [2.062, 5.141, 20.498], [2.064, 9.137, 22.082], [9.554, 3.466, 17.479], [0.038, 8.813, 18.517], [0.312, 6.551, 20.98], [5.564, 9.137, 22.083], [0.312, 1.301, 20.981], [2.063, 7.667, 20.69], [3.813, 10.431, 22.458], [2.028, 8.259, 16.939], [1.738, 5.526, 16.639], [1.871, 9.834, 18.397], [3.544, 6.815, 15.256], [7.312, 1.301, 20.983], [3.813, 6.552, 20.98], [4.105, 7.885, 16.919], [7.802, 7.769, 10.905], [4.107, 9.002, 12.358], [2.406, 3.117, 15.178], [10.44, 6.182, 13.592], [9.931, 4.834, 14.109], [0.571, 3.904, 14.367], [6.814, 1.281, 14.723], [8.329, 4.926, 14.321], [3.87, 9.163, 18.548], [1.016, 6.941, 14.496], [6.503, 10.255, 12.576], [7.352, 9.235, 14.71], [7.176, 6.525, 13.133], [3.498, 2.552, 17.717], [10.402, 7.344, 17.981], [3.496, 2.37, 15.963]]}, "structure_after_r2SCAN": {"cell_angstrom": [10.5, 10.5, 28.0], "elements": "O Si Si O O O Si O O O O Si O Si Si O Si Si O O O Si Si O O O O O O O O O Si O O O Si Si O O O Si O O O O Si O Si O Si O O O O Si O O Si Si O O Si Si O O Si O Si O O O Hf O O Hf O O Hf O O O Hf Hf Hf O O Hf O O Hf O O Hf O O O Hf O O O O O O Hf Hf O O O O O O O O O O O Hf Hf O O O O O O Hf Hf O O Hf O O Hf Hf Hf O O O O Hf O Hf Hf Hf Be O Be Be O Be O Be O O O O Be Be Be O", "tags": "1101111001111010111110111011011110010100000000110000011001111100100100001221221122211221221112221111111221112112122212211121221222112222211112211111111111111111", "positions_angstrom": [[1.417, 2.453, 9.823], [1.542, 7.867, 9.578], [0.545, 3.571, 9.091], [0.564, 2.239, 12.346], [10.402, 4.549, 10.255], [8.424, 2.722, 11.968], [4.58, 2.144, 11.955], [4.433, 6.752, 5.504], [5.133, 9.379, 6.0], [8.518, 9.015, 10.525], [4.87, 5.503, 9.732], [10.004, 6.066, 10.655], [9.051, 0.541, 13.26], [8.955, 9.348, 7.141], [5.716, 9.004, 11.867], [5.259, 4.156, 5.56], [2.313, 5.991, 14.984], [7.573, 0.038, 13.771], [1.849, 9.553, 13.484], [4.967, 1.351, 10.575], [7.564, 5.069, 12.601], [8.358, 6.497, 8.394], [2.588, 9.544, 12.065], [5.77, 3.19, 12.262], [3.148, 2.913, 11.719], [4.256, 7.725, 7.941], [8.449, 6.45, 10.09], [10.098, 6.602, 12.123], [6.817, 6.023, 8.318], [4.36, 1.244, 13.276], [7.928, 6.502, 14.451], [4.85, 9.746, 16.085], [5.859, 0.33, 9.702], [9.848, 2.943, 8.117], [9.446, 10.3, 8.355], [6.686, 7.625, 12.024], [4.066, 5.213, 5.938], [1.851, 2.013, 11.328], [5.896, 3.523, 7.97], [5.955, 1.586, 6.045], [10.474, 4.151, 5.827], [6.244, 3.152, 6.424], [1.408, 8.662, 8.178], [2.59, 8.597, 5.937], [10.284, 9.016, 6.215], [8.441, 7.936, 7.714], [7.196, 3.753, 11.757], [9.795, 0.801, 10.736], [6.064, 0.06, 6.658], [7.864, 3.404, 6.238], [1.165, 8.214, 6.644], [2.559, 4.74, 5.49], [1.379, 4.453, 7.994], [7.408, 0.774, 9.734], [2.411, 0.505, 11.375], [1.242, 4.994, 6.442], [0.971, 6.608, 6.473], [2.589, 6.638, 9.593], [9.558, 1.595, 12.12], [8.789, 10.421, 9.837], [5.692, 9.308, 10.274], [7.061, 4.077, 10.174], [9.262, 3.897, 6.902], [3.867, 6.323, 8.731], [1.834, 8.644, 10.937], [5.434, 0.229, 8.158], [4.122, 8.143, 6.343], [0.156, 7.069, 9.583], [6.134, 4.733, 9.032], [9.126, 5.378, 7.544], [7.634, 10.082, 6.501], [3.843, 5.244, 7.537], [4.926, 1.03, 15.165], [5.704, 7.645, 20.526], [5.703, 10.368, 20.332], [1.084, 9.016, 15.245], [9.203, 7.644, 20.524], [7.455, 5.158, 22.287], [9.078, 10.204, 18.174], [4.266, 3.972, 17.95], [9.206, 10.368, 20.333], [0.453, 2.718, 22.337], [9.204, 3.865, 21.914], [9.035, 5.116, 18.229], [7.928, 7.84, 15.981], [3.953, 5.159, 22.287], [9.202, 2.394, 20.524], [2.425, 4.938, 18.234], [3.953, 7.967, 22.339], [7.453, 2.717, 22.342], [7.77, 2.519, 16.473], [1.996, 3.032, 17.831], [7.466, 6.31, 18.812], [9.205, 9.114, 21.916], [0.454, 7.967, 22.338], [0.454, 10.409, 22.289], [7.87, 3.76, 15.07], [0.538, 2.007, 16.893], [5.993, 6.846, 16.72], [7.406, 9.196, 17.577], [7.243, 4.023, 17.786], [9.756, 8.867, 15.797], [9.209, 1.004, 16.618], [0.452, 5.159, 22.287], [2.204, 3.864, 21.914], [5.777, 5.345, 18.159], [3.928, 6.435, 18.513], [9.34, 6.693, 17.024], [7.453, 10.407, 22.289], [3.904, 1.211, 18.547], [1.052, 2.666, 15.062], [9.205, 5.118, 20.33], [5.926, 1.607, 16.863], [2.204, 10.367, 20.332], [5.704, 5.119, 20.331], [5.704, 2.394, 20.526], [7.508, 0.976, 18.754], [5.704, 3.865, 21.914], [7.453, 6.53, 20.813], [2.275, 4.532, 14.202], [1.56, 0.184, 16.429], [0.511, 6.087, 18.707], [2.204, 2.393, 20.524], [0.465, 0.879, 18.684], [3.954, 2.718, 22.34], [3.953, 1.278, 20.815], [5.658, 0.042, 18.143], [7.454, 7.966, 22.341], [2.203, 5.118, 20.331], [2.204, 9.114, 21.915], [9.672, 3.45, 17.319], [0.205, 8.794, 18.397], [0.453, 6.529, 20.813], [5.704, 9.115, 21.916], [0.452, 1.279, 20.814], [2.203, 7.645, 20.522], [3.954, 10.408, 22.29], [2.166, 8.266, 16.788], [1.9, 5.543, 16.479], [2.043, 9.837, 18.253], [3.678, 6.827, 15.07], [7.453, 1.279, 20.815], [3.953, 6.53, 20.813], [4.228, 7.869, 16.756], [7.861, 7.767, 10.907], [4.142, 8.981, 12.292], [2.538, 3.144, 15.039], [10.504, 6.207, 13.53], [10.044, 4.834, 14.016], [0.704, 3.916, 14.234], [6.906, 1.244, 14.625], [8.442, 4.899, 14.22], [4.034, 9.138, 18.396], [1.116, 6.962, 14.38], [6.556, 10.233, 12.515], [7.482, 9.184, 14.602], [7.242, 6.495, 13.079], [3.612, 2.546, 17.584], [10.54, 7.334, 17.841], [3.619, 2.408, 15.844]]}, "run_times": ["melt and quench of 2 cells with the learned potential PET-MAD, 64 runs (160 atoms): 2,552 to 5,423 s each on 4 vCPUs (AMD EPYC, Intel Xeon).", "r²SCAN relaxation, 127 runs (160 atoms): 100 to 763 s each on 16 vCPUs (AMD EPYC, Intel Xeon).", "HSE06 single point, 4 runs (160 atoms): 381 to 795 s each on 16 vCPUs (AMD EPYC, Intel Xeon)."]}